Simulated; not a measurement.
{"formula": "LaAuSi", "space_group": "P-6m2", "property": "electric field gradients and quadrupole couplings", "method": {"name": "r²SCAN", "program": "dft", "known_error": "These runs use's own PAW data, which differ from the ground state's."}, "notes": ["The gradients are for atoms at rest. Vzz is the tensor's principal value of largest size. A coupling is the size of eQVzz/h, for the isotope's tabulated quadrupole moment Q (Stone, IAEA, INDC(NDS)-0833, 2021).", "Spin–orbit coupling is left out, which can move the gradients at and beside Au. In our tests it moved some heavy elements' by next to nothing, and Bi's in Bi₂Se₃ by over half."], "caution": "Some of these results are doubtful; see the notes after them.", "values": {"sites": {"La": {"Vzz_1e21_V_per_m2": -4.69, "asymmetry": 0.0, "isotope": "139La", "quadrupole_coupling_size_MHz": 23.4, "highest_NQR_line_MHz": 5.0}, "Au": {"Vzz_1e21_V_per_m2": 42.8, "asymmetry": 0.0, "Vzz_axis": "along c", "isotope": "197Au", "quadrupole_coupling_size_MHz": 566, "highest_NQR_line_MHz": 283}, "Si": {"Vzz_1e21_V_per_m2": -1.64, "asymmetry": 0.0}}}, "structure": {"cell": {"a": 4.34, "c": 4.313}, "sites": [["La", "1a", 0, 0, 0], ["Au", "1d", "1/3", "2/3", 0.5], ["Si", "1f", "2/3", "1/3", 0.5]], "relaxed_in": "r²SCAN", "starting_structure": "a calculated one from the Alexandria database"}, "ground_state": {"method": "r²SCAN", "program": "dft", "energy_above_hull_meV_per_atom": 13, "magnetic_order": "none"}, "notes_on_the_results": {"notes": ["By Löwdin's projections in the DFT code, Au's d orbitals hold 9.53 electrons, and dxy + dx²−y² − (dxz + dyz)/2 − dz² is −0.06, with z along the axis of Vzz. These counts move charge from anions to cations, so they compare only between sites with like neighbours, and to about 0.03 electron. A positive imbalance makes Vzz more positive, but uneven p orbitals, which aren't counted, often outweigh it.", "The gradient at Au is less sure than the known error says. Those of linear gold(I) were 11 to 38% too small, and those of square-planar gold(III) up to 1.9 mm/s off, most of all where the measured one is near zero.", "At La and Si, a coarser mesh of k-points may change the gradient by up to a quarter, or by 0.04 × 10²¹ V/m² where it is small.", "The remaining notes are on the crystal's structure and ground state.", "The crystal lies 13 meV per atom above another structure of this formula, one built by analogy with a form of YAuSi, in space group P6_3/mmc."]}, "run_times": {"this_property": ["r²SCAN single point with electric field gradients (3 atoms, 26×26×26 k-mesh): 52 s on 4 vCPUs (Intel Xeon).", "r²SCAN single point with electric field gradients on a coarser k-mesh as a check (3 atoms, 19×19×19 k-mesh): 14 s on 4 vCPUs (Intel Xeon).", "r²SCAN single point (3 atoms, 3,600 k-points): 20 s on 4 vCPUs (AMD EPYC).", "Together these used 5.7 vCPU-minutes."]}}